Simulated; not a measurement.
{"series": "Fluorite oxides with 2 La on cation sites and 1 anion vacancy, in a cell of 32 formula units, as a (001) film at -2% strain", "what_changes": "the host", "about": "These values are gathered from the members' own records, and the series may have further members that aren't given here. A pair of members is compared in the methods that have both. The methods disagree on it if two put it in opposite orders, each by more than any stated margin, and it's otherwise too close to tell if one is within that margin. Signs are counted likewise. A percentage is null where the mean size is within the margin. Agreement between methods doesn't show that they're right.", "quantities": [{"quantity": "the monoclinic (P2₁/c) phase's energy over that of the polar phase in the film's named orientation, in meV per formula unit", "methods_and_checks": ["DFT, from structures that the learned potential PET-MAD proposed. Each semilocal functional has its own relaxations, and any other method is a single point on those of r²SCAN+rVV10. A film is a bulk cell, strained from its own composition's stress-free polar phase. This phase takes its lowest orientation on that plane in r²SCAN+rVV10, while the polar one that it's set against isn't turned. The other methods mostly keep that orientation, which needn't be their lowest. The nearest checks against measurements follow, for r²SCAN+rVV10. The tetragonal phase's energy over the monoclinic's at 0 K, against the heats of that change in hot HfO2 and ZrO2: 28% too high on 2 values (mark 30%); the change is 98% off. This missed our marks. Whether the dopants with which one lab found a high remanent polarisation (Y, La, Sr, Ba, Nd, Sm and Er) favour polar over monoclinic HfO2, at 6.25%, more than those with a low one (Al, Ga, In, Mg, Co and Ni): 42 of 42 pairs go the right way. This met our marks. The order within either group wasn't tested. Which way HfO2's phases move with more Y, Sr, Ba, Mg or Ce, against experiment: 5 of 6 go the right way. This met our marks. The wrong one is Mg's."], "members": [{"member": "Hf0.5Zr0.5O2", "r²SCAN+rVV10": -3.4, "r²SCAN": -16.5, "PBEsol": -17.3, "LDA": -5.1, "HSE06": -22.3}, {"member": "HfO2", "r²SCAN+rVV10": -8.2, "r²SCAN": -22.2, "PBEsol": -21.9, "LDA": -10.7, "HSE06": -26.2}, {"member": "ZrO2", "r²SCAN+rVV10": -1.7, "r²SCAN": -14.2, "PBEsol": -15.2, "LDA": -2.0, "HSE06": -20.9}], "agreement": {"margin": 2.0, "all methods": {"on_each_member's_sign": {"agree": 2, "disagree": 0, "too_close_to_tell": 1}, "on_each_pair's_order": {"agree": 2, "disagree": 0, "too_close_to_tell": 1}}, "r²SCAN against r²SCAN+rVV10": {"on_each_member's_sign": {"agree": 2, "disagree": 0, "too_close_to_tell": 1}, "on_each_pair's_order": {"agree": 2, "disagree": 0, "too_close_to_tell": 1}, "mean_difference": -13.2, "mean_absolute_difference_as_percent_of_the_mean_size": 297.7, "mean_absolute_difference_in_changes_between_members_as_percent_of_their_mean_size": 23.1}, "PBEsol against r²SCAN+rVV10": {"on_each_member's_sign": {"agree": 2, "disagree": 0, "too_close_to_tell": 1}, "on_each_pair's_order": {"agree": 2, "disagree": 0, "too_close_to_tell": 1}, "mean_difference": -13.7, "mean_absolute_difference_as_percent_of_the_mean_size": 309.0, "mean_absolute_difference_in_changes_between_members_as_percent_of_their_mean_size": 6.2}, "LDA against r²SCAN+rVV10": {"on_each_member's_sign": {"agree": 2, "disagree": 0, "too_close_to_tell": 1}, "on_each_pair's_order": {"agree": 2, "disagree": 0, "too_close_to_tell": 1}, "mean_difference": -1.5, "mean_absolute_difference_as_percent_of_the_mean_size": 33.8, "mean_absolute_difference_in_changes_between_members_as_percent_of_their_mean_size": 33.8}, "HSE06 against r²SCAN+rVV10": {"on_each_member's_sign": {"agree": 2, "disagree": 0, "too_close_to_tell": 1}, "on_each_pair's_order": {"agree": 2, "disagree": 0, "too_close_to_tell": 1}, "mean_difference": -18.7, "mean_absolute_difference_as_percent_of_the_mean_size": 421.8, "mean_absolute_difference_in_changes_between_members_as_percent_of_their_mean_size": 18.5}}}, {"quantity": "the tetragonal (P4₂/nmc) phase's energy over that of the polar phase in the film's named orientation, in meV per formula unit", "methods_and_checks": ["DFT, from structures that the learned potential PET-MAD proposed. Each semilocal functional has its own relaxations, and any other method is a single point on those of r²SCAN+rVV10. A film is a bulk cell, strained from its own composition's stress-free polar phase. This phase takes its lowest orientation on that plane in r²SCAN+rVV10, while the polar one that it's set against isn't turned. The other methods mostly keep that orientation, which needn't be their lowest. The nearest checks against measurements follow, for r²SCAN+rVV10. The tetragonal phase's energy over the monoclinic's at 0 K, against the heats of that change in hot HfO2 and ZrO2: 28% too high on 2 values (mark 30%); the change is 98% off. This missed our marks. Whether the dopants with which one lab found a high remanent polarisation (Y, La, Sr, Ba, Nd, Sm and Er) favour polar over monoclinic HfO2, at 6.25%, more than those with a low one (Al, Ga, In, Mg, Co and Ni): 42 of 42 pairs go the right way. This met our marks. The order within either group wasn't tested. Which way HfO2's phases move with more Y, Sr, Ba, Mg or Ce, against experiment: 5 of 6 go the right way. This met our marks. The wrong one is Mg's."], "members": [{"member": "Hf0.5Zr0.5O2", "r²SCAN+rVV10": 18.8, "r²SCAN": 22.6, "PBEsol": 14.3, "LDA": -0.2, "HSE06": 16.1}, {"member": "HfO2", "note": "Its own record lists a doubt. The cell that is listed as tetragonal is so only on average. It has distorted with the cell's own period, and only 38% of the Hf and Zr that could have eight bonds keep them. An undistorted tetragonal phase would lie higher.", "r²SCAN+rVV10": 32.9, "r²SCAN": 32.0, "PBEsol": 24.8, "LDA": 20.6, "HSE06": 19.2}, {"member": "ZrO2", "note": "Its own record lists a doubt. Of the Hf and Zr that could have eight bonds in the tetragonal cell, fewer keep them in r²SCAN (53%) than in r²SCAN+rVV10 (84%). So that cell has distorted there, and part of the difference between the functionals is one of structure.", "r²SCAN+rVV10": -5.1, "PBEsol": -7.3, "LDA": -23.3, "HSE06": -3.5}]}, {"quantity": "the best-oriented polar phase's energy over that of the polar phase in the film's named orientation, in meV per formula unit", "methods_and_checks": ["DFT, from structures that the learned potential PET-MAD proposed. Each semilocal functional has its own relaxations, and any other method is a single point on those of r²SCAN+rVV10. A film is a bulk cell, strained from its own composition's stress-free polar phase. This phase takes its lowest orientation on that plane in r²SCAN+rVV10, while the polar one that it's set against isn't turned. The other methods mostly keep that orientation, which needn't be their lowest. The nearest checks against measurements follow, for r²SCAN+rVV10. The tetragonal phase's energy over the monoclinic's at 0 K, against the heats of that change in hot HfO2 and ZrO2: 28% too high on 2 values (mark 30%); the change is 98% off. This missed our marks. Whether the dopants with which one lab found a high remanent polarisation (Y, La, Sr, Ba, Nd, Sm and Er) favour polar over monoclinic HfO2, at 6.25%, more than those with a low one (Al, Ga, In, Mg, Co and Ni): 42 of 42 pairs go the right way. This met our marks. The order within either group wasn't tested. Which way HfO2's phases move with more Y, Sr, Ba, Mg or Ce, against experiment: 5 of 6 go the right way. This met our marks. The wrong one is Mg's."], "members": [{"member": "Hf0.5Zr0.5O2", "r²SCAN+rVV10": -22.8, "r²SCAN": -21.7, "PBEsol": -22.2, "LDA": -23.5, "HSE06": -26.9}, {"member": "HfO2", "r²SCAN+rVV10": -23.3, "r²SCAN": -22.1, "PBEsol": -22.4, "LDA": -23.7, "HSE06": -33.1}, {"member": "ZrO2", "r²SCAN+rVV10": -22.6, "r²SCAN": -21.4, "PBEsol": -22.0, "LDA": -23.5, "HSE06": -21.2}], "agreement": {"margin": 2.0, "all methods": {"on_each_member's_sign": {"agree": 3, "disagree": 0}, "on_each_pair's_order": {"agree": 0, "disagree": 0, "too_close_to_tell": 3}}, "r²SCAN against r²SCAN+rVV10": {"on_each_member's_sign": {"agree": 3, "disagree": 0}, "on_each_pair's_order": {"agree": 0, "disagree": 0, "too_close_to_tell": 3}, "mean_difference": 1.17, "mean_absolute_difference_as_percent_of_the_mean_size": 5.1, "mean_absolute_difference_in_changes_between_members_as_percent_of_their_mean_size": null}, "PBEsol against r²SCAN+rVV10": {"on_each_member's_sign": {"agree": 3, "disagree": 0}, "on_each_pair's_order": {"agree": 0, "disagree": 0, "too_close_to_tell": 3}, "mean_difference": 0.7, "mean_absolute_difference_as_percent_of_the_mean_size": 3.1, "mean_absolute_difference_in_changes_between_members_as_percent_of_their_mean_size": null}, "LDA against r²SCAN+rVV10": {"on_each_member's_sign": {"agree": 3, "disagree": 0}, "on_each_pair's_order": {"agree": 0, "disagree": 0, "too_close_to_tell": 3}, "mean_difference": -0.667, "mean_absolute_difference_as_percent_of_the_mean_size": 2.9, "mean_absolute_difference_in_changes_between_members_as_percent_of_their_mean_size": null}, "HSE06 against r²SCAN+rVV10": {"on_each_member's_sign": {"agree": 3, "disagree": 0}, "on_each_pair's_order": {"agree": 0, "disagree": 0, "too_close_to_tell": 3}, "mean_difference": -4.17, "mean_absolute_difference_as_percent_of_the_mean_size": 22.3, "mean_absolute_difference_in_changes_between_members_as_percent_of_their_mean_size": null}}}, {"quantity": "the polar phase's gap, in eV", "methods_and_checks": ["DFT, from structures that the learned potential PET-MAD proposed. Each semilocal functional has its own relaxations, and any other method is a single point on those of r²SCAN+rVV10. A film is a bulk cell, strained from its own composition's stress-free polar phase. The gap counts a defect's level. The nearest checks against measurements follow. The HSE06 gap, against a film of Hf0.5Zr0.5O2: 6% too high on 1 value (mark 10%). This met our marks."], "members": [{"member": "Hf0.5Zr0.5O2", "r²SCAN+rVV10": 4.08, "r²SCAN": 4.08, "PBEsol": 3.54, "LDA": 3.52, "HSE06": 5.15}, {"member": "HfO2", "r²SCAN+rVV10": 4.05, "r²SCAN": 4.09, "PBEsol": 3.54, "LDA": 3.52, "HSE06": 5.13}, {"member": "ZrO2", "r²SCAN+rVV10": 3.93, "r²SCAN": 3.95, "PBEsol": 3.44, "LDA": 3.43, "HSE06": 5.0}], "agreement": {"margin": 0.03, "all methods": {"on_each_member's_sign": {"agree": 3, "disagree": 0}, "on_each_pair's_order": {"agree": 2, "disagree": 0, "too_close_to_tell": 1}}, "r²SCAN against r²SCAN+rVV10": {"on_each_member's_sign": {"agree": 3, "disagree": 0}, "on_each_pair's_order": {"agree": 2, "disagree": 0, "too_close_to_tell": 1}, "mean_difference": 0.02, "mean_absolute_difference_as_percent_of_the_mean_size": 0.5, "mean_absolute_difference_in_changes_between_members_as_percent_of_their_mean_size": 26.7}, "PBEsol against r²SCAN+rVV10": {"on_each_member's_sign": {"agree": 3, "disagree": 0}, "on_each_pair's_order": {"agree": 2, "disagree": 0, "too_close_to_tell": 1}, "mean_difference": -0.513, "mean_absolute_difference_as_percent_of_the_mean_size": 12.8, "mean_absolute_difference_in_changes_between_members_as_percent_of_their_mean_size": 33.3}, "LDA against r²SCAN+rVV10": {"on_each_member's_sign": {"agree": 3, "disagree": 0}, "on_each_pair's_order": {"agree": 2, "disagree": 0, "too_close_to_tell": 1}, "mean_difference": -0.53, "mean_absolute_difference_as_percent_of_the_mean_size": 13.2, "mean_absolute_difference_in_changes_between_members_as_percent_of_their_mean_size": 40.0}, "HSE06 against r²SCAN+rVV10": {"on_each_member's_sign": {"agree": 3, "disagree": 0}, "on_each_pair's_order": {"agree": 2, "disagree": 0, "too_close_to_tell": 1}, "mean_difference": 1.07, "mean_absolute_difference_as_percent_of_the_mean_size": 26.7, "mean_absolute_difference_in_changes_between_members_as_percent_of_their_mean_size": 6.7}}}, {"quantity": "the barrier to uniform reversal by the tetragonal structure, in meV per formula unit", "methods_and_checks": ["DFT, from structures that the learned potential PET-MAD proposed. Each semilocal functional has its own relaxations, and any other method is a single point on those of r²SCAN+rVV10. A film is a bulk cell, strained from its own composition's stress-free polar phase. A barrier is its top over the starting state, so it leaves out the larger climb from any lower structure on the way. Barriers have no measured values. The nearest checks against measurements follow, for r²SCAN+rVV10. The steepest slope of a uniform reversal's energy against its polarisation, on the route where it's least, against the coercive fields along c of (111) HfO2 films with Ce, Y or Zr: 7.7 times as large on 5 values (mark 50%). This missed our marks. Films switch by nuclei and moving walls."], "members": [{"member": "Hf0.5Zr0.5O2", "note": "Its own record lists a doubt. In LDA, the reversed state of the route by the tetragonal structure relaxed to a structure nearer to the tetragonal phase.", "r²SCAN+rVV10": 63.2, "r²SCAN": 61.3, "PBEsol": 54.0, "HSE06": 54.5}, {"member": "HfO2", "r²SCAN+rVV10": 80.8, "r²SCAN": 77.1, "PBEsol": 70.0, "LDA": 67.4, "HSE06": 69.3}, {"member": "ZrO2", "note": "No value, as the reversed state relaxed to a structure nearer to the tetragonal phase."}], "agreement": {"margin": 2.0, "all methods": {"on_each_member's_sign": {"agree": 2, "disagree": 0}, "on_each_pair's_order": {"agree": 1, "disagree": 0}}, "r²SCAN against r²SCAN+rVV10": {"on_each_member's_sign": {"agree": 2, "disagree": 0}, "on_each_pair's_order": {"agree": 1, "disagree": 0}, "mean_difference": -2.8, "mean_absolute_difference_as_percent_of_the_mean_size": 3.9, "mean_absolute_difference_in_changes_between_members_as_percent_of_their_mean_size": 10.2}, "PBEsol against r²SCAN+rVV10": {"on_each_member's_sign": {"agree": 2, "disagree": 0}, "on_each_pair's_order": {"agree": 1, "disagree": 0}, "mean_difference": -10.0, "mean_absolute_difference_as_percent_of_the_mean_size": 13.9, "mean_absolute_difference_in_changes_between_members_as_percent_of_their_mean_size": 9.1}, "HSE06 against r²SCAN+rVV10": {"on_each_member's_sign": {"agree": 2, "disagree": 0}, "on_each_pair's_order": {"agree": 1, "disagree": 0}, "mean_difference": -10.1, "mean_absolute_difference_as_percent_of_the_mean_size": 14.0, "mean_absolute_difference_in_changes_between_members_as_percent_of_their_mean_size": 15.9}}}, {"quantity": "the barrier to uniform reversal across the cation planes, in meV per formula unit", "methods_and_checks": ["DFT, from structures that the learned potential PET-MAD proposed. Each semilocal functional has its own relaxations, and any other method is a single point on those of r²SCAN+rVV10. A film is a bulk cell, strained from its own composition's stress-free polar phase. A barrier is its top over the starting state, so it leaves out the larger climb from any lower structure on the way. Barriers have no measured values. The nearest checks against measurements follow, for r²SCAN+rVV10. The steepest slope of a uniform reversal's energy against its polarisation, on the route where it's least, against the coercive fields along c of (111) HfO2 films with Ce, Y or Zr: 7.7 times as large on 5 values (mark 50%). This missed our marks. Films switch by nuclei and moving walls."], "members": [{"member": "Hf0.5Zr0.5O2", "r²SCAN+rVV10": 128.9, "r²SCAN": 136.1, "PBEsol": 129.9, "LDA": 129.5, "HSE06": 150.8}, {"member": "HfO2", "r²SCAN+rVV10": 145.4, "r²SCAN": 152.5, "PBEsol": 144.8, "LDA": 143.0, "HSE06": 163.8}, {"member": "ZrO2", "r²SCAN+rVV10": 115.6, "r²SCAN": 122.9, "PBEsol": 118.1, "LDA": 121.6, "HSE06": 138.8}], "agreement": {"margin": 2.0, "all methods": {"on_each_member's_sign": {"agree": 3, "disagree": 0}, "on_each_pair's_order": {"agree": 3, "disagree": 0}}, "r²SCAN against r²SCAN+rVV10": {"on_each_member's_sign": {"agree": 3, "disagree": 0}, "on_each_pair's_order": {"agree": 3, "disagree": 0}, "mean_difference": 7.2, "mean_absolute_difference_as_percent_of_the_mean_size": 5.5, "mean_absolute_difference_in_changes_between_members_as_percent_of_their_mean_size": 0.7}, "PBEsol against r²SCAN+rVV10": {"on_each_member's_sign": {"agree": 3, "disagree": 0}, "on_each_pair's_order": {"agree": 3, "disagree": 0}, "mean_difference": 0.967, "mean_absolute_difference_as_percent_of_the_mean_size": 1.1, "mean_absolute_difference_in_changes_between_members_as_percent_of_their_mean_size": 10.4}, "LDA against r²SCAN+rVV10": {"on_each_member's_sign": {"agree": 3, "disagree": 0}, "on_each_pair's_order": {"agree": 3, "disagree": 0}, "mean_difference": 1.4, "mean_absolute_difference_as_percent_of_the_mean_size": 2.3, "mean_absolute_difference_in_changes_between_members_as_percent_of_their_mean_size": 28.2}, "HSE06 against r²SCAN+rVV10": {"on_each_member's_sign": {"agree": 3, "disagree": 0}, "on_each_pair's_order": {"agree": 3, "disagree": 0}, "mean_difference": 21.2, "mean_absolute_difference_as_percent_of_the_mean_size": 16.3, "mean_absolute_difference_in_changes_between_members_as_percent_of_their_mean_size": 16.1}}}, {"quantity": "the barrier on the lowest free path found, in meV per formula unit", "methods_and_checks": ["DFT, from structures that the learned potential PET-MAD proposed. Each semilocal functional has its own relaxations, and any other method is a single point on those of r²SCAN+rVV10. A film is a bulk cell, strained from its own composition's stress-free polar phase. A barrier is its top over the starting state, so it leaves out the larger climb from any lower structure on the way. On a free path the rows of atoms needn't reverse in step, so its barrier depends on the cell's size. The main method is r²SCAN+rVV10. The other methods have only the saddle that is highest in the main one. Barriers have no measured values. The nearest checks against measurements follow, for r²SCAN+rVV10. The steepest slope of a uniform reversal's energy against its polarisation, on the route where it's least, against the coercive fields along c of (111) HfO2 films with Ce, Y or Zr: 7.7 times as large on 5 values (mark 50%). This missed our marks. Films switch by nuclei and moving walls."], "members": [{"member": "Hf0.5Zr0.5O2", "r²SCAN+rVV10": 26.0, "r²SCAN": 30.8, "PBEsol": 28.6, "LDA": 27.2, "HSE06": 36.0}, {"member": "HfO2", "r²SCAN+rVV10": 31.2, "r²SCAN": 30.2, "PBEsol": 28.8, "LDA": 31.8, "HSE06": 31.2}, {"member": "ZrO2", "note": "Not every route had a reversed state to search towards.", "r²SCAN+rVV10": 25.6, "r²SCAN": 30.5, "PBEsol": 28.2, "LDA": 27.4, "HSE06": 36.9}], "agreement": {"margin": 2.0, "all methods": {"on_each_member's_sign": {"agree": 3, "disagree": 0}, "on_each_pair's_order": {"agree": 0, "disagree": 2, "too_close_to_tell": 1}}, "r²SCAN against r²SCAN+rVV10": {"on_each_member's_sign": {"agree": 3, "disagree": 0}, "on_each_pair's_order": {"agree": 0, "disagree": 0, "too_close_to_tell": 3}, "mean_difference": 2.9, "mean_absolute_difference_as_percent_of_the_mean_size": 12.9, "mean_absolute_difference_in_changes_between_members_as_percent_of_their_mean_size": 105.4}, "PBEsol against r²SCAN+rVV10": {"on_each_member's_sign": {"agree": 3, "disagree": 0}, "on_each_pair's_order": {"agree": 0, "disagree": 0, "too_close_to_tell": 3}, "mean_difference": 0.933, "mean_absolute_difference_as_percent_of_the_mean_size": 9.2, "mean_absolute_difference_in_changes_between_members_as_percent_of_their_mean_size": 89.3}, "LDA against r²SCAN+rVV10": {"on_each_member's_sign": {"agree": 3, "disagree": 0}, "on_each_pair's_order": {"agree": 2, "disagree": 0, "too_close_to_tell": 1}, "mean_difference": 1.2, "mean_absolute_difference_as_percent_of_the_mean_size": 4.3, "mean_absolute_difference_in_changes_between_members_as_percent_of_their_mean_size": 21.4}, "HSE06 against r²SCAN+rVV10": {"on_each_member's_sign": {"agree": 3, "disagree": 0}, "on_each_pair's_order": {"agree": 0, "disagree": 2, "too_close_to_tell": 1}, "mean_difference": 7.1, "mean_absolute_difference_as_percent_of_the_mean_size": 25.7, "mean_absolute_difference_in_changes_between_members_as_percent_of_their_mean_size": 201.8}}}, {"quantity": "the polarisation that reverses by the tetragonal structure, in μC/cm²", "methods_and_checks": ["DFT, from structures that the learned potential PET-MAD proposed. Each semilocal functional has its own relaxations, and any other method is a single point on those of r²SCAN+rVV10. A film is a bulk cell, strained from its own composition's stress-free polar phase. The nearest checks against measurements follow, for r²SCAN+rVV10. The polarisation by the tetragonal route, against spontaneous ones inferred from Y-doped HfO2 films: 12% off on 3 values (mark 20%). This met our marks. That polarisation, against √3 times the remanent one of (111) HfO2 films with Ce, Y or Zr: 2.1 times as large on 5 values (mark 20%); the changes are 46% off; 2 of 2 go the right way. This missed our marks. A remanent value counts only the part of a film that is polar and switches."], "members": [{"member": "Hf0.5Zr0.5O2", "note": "Its own record lists a doubt. In LDA, the reversed state of the route by the tetragonal structure relaxed to a structure nearer to the tetragonal phase.", "r²SCAN+rVV10": 51.7, "r²SCAN": 50.5, "PBEsol": 51.5}, {"member": "HfO2", "r²SCAN+rVV10": 52.8, "r²SCAN": 51.5, "PBEsol": 52.8, "LDA": 53.7}, {"member": "ZrO2", "note": "No value, as the reversed state relaxed to a structure nearer to the tetragonal phase."}], "agreement": {"margin": 0.3, "all methods": {"on_each_member's_sign": {"agree": 2, "disagree": 0}, "on_each_pair's_order": {"agree": 1, "disagree": 0}}, "r²SCAN against r²SCAN+rVV10": {"on_each_member's_sign": {"agree": 2, "disagree": 0}, "on_each_pair's_order": {"agree": 1, "disagree": 0}, "mean_difference": -1.25, "mean_absolute_difference_as_percent_of_the_mean_size": 2.4, "mean_absolute_difference_in_changes_between_members_as_percent_of_their_mean_size": 9.1}, "PBEsol against r²SCAN+rVV10": {"on_each_member's_sign": {"agree": 2, "disagree": 0}, "on_each_pair's_order": {"agree": 1, "disagree": 0}, "mean_difference": -0.1, "mean_absolute_difference_as_percent_of_the_mean_size": 0.2, "mean_absolute_difference_in_changes_between_members_as_percent_of_their_mean_size": 18.2}}}, {"quantity": "the polarisation that reverses across the cation planes, in μC/cm²", "methods_and_checks": ["DFT, from structures that the learned potential PET-MAD proposed. Each semilocal functional has its own relaxations, and any other method is a single point on those of r²SCAN+rVV10. A film is a bulk cell, strained from its own composition's stress-free polar phase. The nearest checks against measurements follow, for r²SCAN+rVV10. The polarisation by the tetragonal route, against spontaneous ones inferred from Y-doped HfO2 films: 12% off on 3 values (mark 20%). This met our marks. That polarisation, against √3 times the remanent one of (111) HfO2 films with Ce, Y or Zr: 2.1 times as large on 5 values (mark 20%); the changes are 46% off; 2 of 2 go the right way. This missed our marks. A remanent value counts only the part of a film that is polar and switches."], "members": [{"member": "Hf0.5Zr0.5O2", "r²SCAN+rVV10": 63.7, "r²SCAN": 65.0, "PBEsol": 64.8, "LDA": 65.5}, {"member": "HfO2", "r²SCAN+rVV10": 65.1, "r²SCAN": 66.3, "PBEsol": 65.7, "LDA": 66.2}, {"member": "ZrO2", "r²SCAN+rVV10": 63.5, "r²SCAN": 64.7, "PBEsol": 64.7, "LDA": 65.9}], "agreement": {"margin": 0.3, "all methods": {"on_each_member's_sign": {"agree": 3, "disagree": 0}, "on_each_pair's_order": {"agree": 1, "disagree": 0, "too_close_to_tell": 2}}, "r²SCAN against r²SCAN+rVV10": {"on_each_member's_sign": {"agree": 3, "disagree": 0}, "on_each_pair's_order": {"agree": 2, "disagree": 0, "too_close_to_tell": 1}, "mean_difference": 1.23, "mean_absolute_difference_as_percent_of_the_mean_size": 1.9, "mean_absolute_difference_in_changes_between_members_as_percent_of_their_mean_size": 6.2}, "PBEsol against r²SCAN+rVV10": {"on_each_member's_sign": {"agree": 3, "disagree": 0}, "on_each_pair's_order": {"agree": 2, "disagree": 0, "too_close_to_tell": 1}, "mean_difference": 0.967, "mean_absolute_difference_as_percent_of_the_mean_size": 1.5, "mean_absolute_difference_in_changes_between_members_as_percent_of_their_mean_size": 37.5}, "LDA against r²SCAN+rVV10": {"on_each_member's_sign": {"agree": 3, "disagree": 0}, "on_each_pair's_order": {"agree": 1, "disagree": 0, "too_close_to_tell": 2}, "mean_difference": 1.77, "mean_absolute_difference_as_percent_of_the_mean_size": 2.8, "mean_absolute_difference_in_changes_between_members_as_percent_of_their_mean_size": 81.3}}}]}